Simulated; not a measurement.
{"formula": "FeAlF6", "space_group": "R-3", "property": "refractive index and optical absorption", "method": {"name": "r²SCAN+U by independent particles, moved to HSE06's gap, without excitons, local fields, phonons or spin–orbit coupling", "program": "dft", "known_error": "We have no test on magnets, and in our tests on 54 other crystals with direct gaps over 1.2 eV, it missed the refractive index measured below the gap by 3% on average."}, "notes": ["In a magnet one shift for all transitions is crude, and those within an ion's own shell, which colour many such crystals, are missing.", "The onsets share the error of HSE06's gap. In our tests on 44 magnetic insulators of 3d metals, HSE06 missed the measured gap, mostly an edge of absorption, by 0.7 eV on average, and was usually too wide.", "The remaining notes are on the crystal's structure and ground state.", "In our tests on five chlorides and bromides, the gap in r²SCAN with a U was up to 1.5 eV too narrow. We have tested no fluoride, whose gap may be several eV too narrow.", "r²SCAN+U can choose the wrong magnetic order, or give one to a crystal that really has none."], "values": {"refractive_index_at_long_wavelengths": 1.47, "electronic_permittivity": 2.17, "refractive_index_at_589_nm": 1.49, "birefringence_at_long_wavelengths": 0.003, "birefringence_at_589_nm": 0.004, "abbe_number": 49, "onset_of_direct_absorption_at_1_per_μm_eV": 5.63, "onset_above_band_gap_eV": 0.01, "onset_of_direct_absorption_at_10_per_μm_eV": 5.68, "direct_absorption_at_589_nm_per_μm": 0, "efficiency_of_an_ideal_solar_cell_0.5_μm_thick_by_direct_absorption_percent": 0.0}, "structure": {"cell": {"a": 4.987, "c": 12.973}, "sites": [["Fe", "3a", 0, 0, 0], ["Al", "3b", 0, 0, 0.5], ["F", "18f", 0.013, 0.4046, 0.247]], "relaxed_in": "r²SCAN+U (U = 2.5 eV on Fe)", "starting_structure": "a calculated one from the Alexandria database"}, "ground_state": {"method": "r²SCAN+U", "program": "dft", "energy_above_hull_meV_per_atom": 13, "magnetic_order": "antiferromagnetic"}, "notes_on_the_results": {"notes": ["Every transition is moved up by 1.40 eV, which makes the least direct gap 5.63 eV, as in HSE06. That is also its band gap.", "The transition across r²SCAN+U's least direct gap is forbidden or nearly so: its Kane energy 2|p|²/m is under 0.01 eV. No transition at that point up to 3.0 eV higher has a mean Kane energy of 1 eV. But absorption is strong just above that gap, so the transition across the least direct gap doesn't describe the edge.", "The polarisations' onsets lie close together: their spread, from where one reaches 1 per μm to where all do, is 0.01 eV.", "Up to 13 eV, the mean ε₂, smoothed, has peaks of 1.9 at 6.2 eV, 1.6 at 7.4 eV and 1.5 at 9.7 eV."]}, "run_times": {"this_property": ["HSE06 single point (16 atoms, 32 k-points, spin-polarised): 13 s on 16 vCPUs (AMD EPYC).", "r²SCAN+U single point with independent-particle optics, 2 runs (16 atoms, 256 k-points, spin-polarised): 14 s (1 k-point for the optics, 37 empty bands) and 3.2 min (54 empty bands) on 16 vCPUs (AMD EPYC).", "Together these used 59 vCPU-minutes."]}}